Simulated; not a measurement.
{"formula": "Sr2RhCu3Ge4", "space_group": "P-4m2", "property": "optical response and colour of a metal", "method": {"name": "r²SCAN", "program": "dft", "known_error": "In our tests on 21 metals, its reflectance near 633 nm missed the measured one by 4 percentage points in the median, but by 19 to 28 in copper, TiN and AuAl₂, and in an earlier test by 38 in VN."}, "notes": ["The spectrum is that of independent particles, without local fields or spin–orbit coupling. The free electrons' damping isn't calculated, but taken as 0.1 eV. The transitions between bands are smeared by 0.1 eV, and their lifetimes, which would smooth peaks and dips, are left out.", "A reflectance is a flat surface's at normal incidence, and the colour is that of its mirror reflection in daylight. They and ε are means over polarisations. The film is free-standing and has that mean ε, and the sunlight is AM1.5G. The sphere is far smaller than the wavelength, and a value for a range is a mean over photon energy.", "r²SCAN puts the filled d bands of Cu too high, so any transitions from them begin too low, in a true metal by some tenths of an eV.", "The lowest plasmon is taken as the first energy at which ε₁ rises through zero with an ε₂ under 2, or under 5 if that zero is sharp. The strongest peak of energy loss can lie far higher. Over 8 eV ε₁ often grazes zero, so the plasmon can be many eV wide, and another zero could have counted. Its energy hasn't been tested against measurement."], "structure": {"cell": {"a": 4.264, "c": 10.198}, "sites": [["Sr", "2g", 0, 0.5, 0.2518], ["Rh", "1a", 0, 0, 0], ["Cu", "1b", 0.5, 0.5, 0], ["Cu", "2g", 0, 0.5, 0.6288], ["Ge", "1c", 0.5, 0.5, 0.5], ["Ge", "1d", 0, 0, 0.5], ["Ge", "2g", 0, 0.5, 0.8766]], "relaxed_in": "r²SCAN", "starting_structure": "a calculated one from the Alexandria database"}, "values": {"unscreened_plasma_energy_of_free_electrons_eV": 5.01, "least_unscreened_plasma_energy_over_polarisations_eV": 2.14, "polarisation_of_plasmon_and_onset": "across c", "lowest_plasmon_eV": 13.86, "interband_onset_eV": null, "reflectance_percent": {"450 nm": 41, "550 nm": 59, "633 nm": 67, "650 nm": 68}, "permittivity_at_633_nm": {"ε1": -9.2, "ε2": 11}, "interband_ε2": {"0.5 eV": 61, "0.75 eV": 38, "1 eV": 40, "1.25 eV": 30, "1.5 eV": 18, "2 eV": 10, "3 eV": 6.9, "5 eV": 7.3}, "plasmonic_quality_−ε1/ε2_at_633_nm": 0.83, "colour_CIELAB": {"L*": 81, "a*": 1, "b*": 17, "C*": 17}, "sunlight_absorbed_by_an_opaque_piece_percent": 35, "daylight_through_a_10_nm_film_percent": 42, "width_of_hyperbolic_range_eV": 0.0, "absorption_of_a_small_sphere_in_water_um2_per_um3": {"400 to 700 nm": 29, "700 to 1350 nm": 4.3}, "mean_interband_ε2_from_800_to_2500_nm": 35}, "ground_state": {"method": "r²SCAN", "program": "dft", "energy_above_hull_meV_per_atom": 73, "magnetic_order": "none"}, "notes_on_the_results": {"notes": ["The free electrons' plasma energy is 5.01 eV (6.0 across c and 2.1 along c). The plasmon is given for light polarised across c, where the crystal conducts best. That polarisation's ε₁ first rises through zero at 3.30 eV, but with an ε₂ of 7.5 that is too damped to count as a plasmon. The lowest zero that is sharp, or has little loss, is the plasmon at 13.86 eV.", "Up to 8 eV, the mean ε₂ of the transitions between bands has a local peak of 8.2 at 3.7 eV. For light polarised across c, the ε₂ of the transitions between bands is already over 1 at 0.3 eV, the lowest energy that is looked at, so no onset is given. A clear window, in which it stays under 1 just above the plasmon, is looked for only where the plasmon lies under 5 eV.", "At 633 nm, by axis, ε is −11 + 9.3i across c and −5.4 + 14i along c. Depending on the polarisation, it reflects 71% across c and 57% along c, a contrast of 14 points.", "Between 0.5 and 5 eV, a small sphere of it in water absorbs with its most prominent peak at 2.72 eV, where its cross-section for each volume is 43 μm² per μm³ and ε is −2.8 + 5.8i for the polarisation that absorbs most. By 5 eV that cross-section has risen further, to 67. The sphere's plasmon needs ε₁ near −3.5 and a small ε₂.", "From 3.44 eV to 5.17 eV, ε₁ is negative for one polarisation and positive for another, and that is the widest of several such stretches. But to count as hyperbolic it has to be larger in size than ε₂ in both, and no such range is 0.05 eV wide. Within that stretch it comes nearest at 4.90 eV, where ε is −1.4 + 6.5i across c and 2.2 + 9.7i along c."]}, "run_times": {"this_property": ["r²SCAN single point with independent-particle optics (10 atoms, 294 k-points, 147-point k-mesh for the optics, 148 bands, k·p interpolation between the k-points): 1.7 min on 4 vCPUs (Intel Xeon)."]}}